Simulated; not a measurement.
{"formula": "Hf3Fe2In", "space_group": "P4/mmm", "property": "magnetocrystalline anisotropy and orbital moments", "method": {"name": "r²SCAN with spin–orbit coupling, in the projected form, by second variation, summed by tetrahedra", "program": "dft", "known_error": "On 20 ferromagnetic metals in our tests, given their measured structures and orders, it had the measured easy direction for 16 and the anisotropy constant within a factor of two for 10, but another order can reverse its sign. r²SCAN has no unique form for spins that can tilt. On 60 random magnets with small cells, in the DFT code but with smearing, older PAW data and coarser k-meshes, the spin–orbit part in its multicollinear form, which we trust less, differed from the projected form's by a median of 21%, and had the other sign for 6. In the projected form, second variation came within 10% of self-consistent runs for 56 of the 58 of those that had both."}, "notes": ["With so heavy an element, second variation can be a third off a self-consistent result.", "The anisotropy is for 0 K, and includes the dipolar energy. We haven't tested the orbital moments against measurements.", "An element's sites are numbered as they come in the structure.", "The remaining notes are on the crystal's structure and ground state.", "r²SCAN puts the magnetic metals Cr, Fe and Co too low in energy beside many of their compounds, so one that has been made can seem unstable, most of all where that element is among its competing phases.", "r²SCAN can give a metal moments that are too large, or that the real one lacks, and can choose the wrong order."], "values": {"anisotropy_constant_MJ_per_m3": 0.64, "anisotropy_energy_meV_per_magnetic_atom": 0.21, "easy_axis": "c", "direction_is_clear_of_the_k_point_error": true, "spin_magnetisation_T": 0.17, "orbital_moments_μB": {"spins along c": {"Hf1": -0.039, "Hf2": -0.024, "Fe": 0.049, "In": 0.003}, "spins along a": {"Hf1": -0.043, "Hf2": -0.037, "Fe": 0.041, "In": -0.002}}}, "structure": {"cell": {"a": 3.232, "c": 10.276}, "sites": [["Hf", "1a", 0, 0, 0], ["Hf", "2g", 0, 0, 0.2981], ["Fe", "2h", 0.5, 0.5, 0.1599], ["In", "1d", 0.5, 0.5, 0.5]], "relaxed_in": "r²SCAN", "starting_structure": "a calculated one from the Alexandria database"}, "ground_state": {"method": "r²SCAN", "program": "dft", "energy_above_hull_meV_per_atom": 70, "magnetic_order": "ferromagnetic"}, "notes_on_the_results": {"notes": ["Spin–orbit coupling is added to the collinear state by second variation. In r²SCAN the spin moments within atomic spheres are Hf1 −0.41, Hf2 −0.24, Fe 1.68 μB. The magnetic atoms are taken to be those of Fe.", "The easy axis is c. Spins at right angles to it, along a, cost 0.215 meV per magnetic atom more, so K = 0.64 MJ/m³, to within about 0.18 from the k-points and how they are summed.", "In meV per magnetic atom, the energy along a less that along c is made of +0.102 from spin–orbit coupling in second variation with smearing, +0.118 from removing the smearing and −0.004 from the dipolar fields between the atoms (without a sample's shape). Half the change in each element's spin–orbit energy is Hf −0.042, Fe +0.021, In −0.011. That splits what two elements cause together equally between them, and would add up to the first part if second order were exact. Here the shares add up to −0.032, which is far from it, so they are at best a rough guide to which element causes the anisotropy.", "Orbital moments are means over a site's atoms, projected on orthogonalised (Löwdin) atomic orbitals, in second variation, and positive where parallel to the atom's spin.", "The anisotropy field 2|K|/M would be 9.5 T and the hardness 5.29, but no field, magnetic hardness or energy product is given as a value where μ₀M is under 0.2 T.", "The dipolar part is summed over the spin density of the run without spin–orbit coupling. It leaves out each atom's field on itself, taking an atom to be all the points that lie nearest to it.", "In its projected form, r²SCAN sees the spin density only along the direction that is being tested, so a tilt of the spins away from that direction has no exchange field.", "By the DFT code's own check, second variation's spin–orbit part may be off even in sign, through terms of higher order in the coupling or too coarse a k-mesh.", "The finest k-mesh has 11,664 points. The directions' energies are summed on it by tetrahedra, which have no smearing but converge more slowly with the k-mesh. The density, the spin and orbital moments and the elements' shares have a Gaussian smearing of 0.1 eV. The PAW data and the cutoff, of 561 eV, are the defaults of the DFT code."]}, "run_times": {"this_property": ["r²SCAN single point (6 atoms, 432 k-points, spin-polarised): 38 s on 4 vCPUs (Intel Xeon).", "NumPy and SciPy, dipolar sum over the spin density: 5 s on 4 vCPUs (Intel Xeon).", "r²SCAN single point with force-theorem magnetic anisotropy, continued from the converged state, 2 runs (6 atoms, 432 k-points, spin-polarised): 7.1 min (3,456-point k-mesh for the non-self-consistent bands) and 15 min (11,664-point k-mesh for the non-self-consistent bands) on 4 vCPUs (Intel Xeon).", "Together these used 92 vCPU-minutes."]}}